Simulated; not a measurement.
{"formula": "Ba4AgAu", "space_group": "C2/c", "property": "electric field gradients and quadrupole couplings", "method": {"name": "r²SCAN+rVV10", "program": "dft", "known_error": "In our tests on 74 crystals, 83 quadrupole couplings of various elements lay typically 10% from the measured ones, and within 25% four times in five, though small ones can be far off."}, "notes": ["The gradients are for atoms at rest. Vzz is the tensor's principal value of largest size. A coupling is the size of eQVzz/h, for the isotope's tabulated quadrupole moment Q (Stone, IAEA, INDC(NDS)-0833, 2021). A site's number counts its element's sites in the structure's order. The gradients are calculated with harder PAW data than usual, which can change the gradients at elements other than Au by about a tenth.", "Spin–orbit coupling is left out, which can move the gradients at and beside Au. In our tests it moved some heavy elements' by next to nothing, and Bi's in Bi₂Se₃ by over half."], "caution": "Some of these results are doubtful; see the notes after them.", "values": {"sites": {"Ba1": {"Vzz_1e21_V_per_m2": 3.83, "asymmetry": 0.43, "isotope": "137Ba", "quadrupole_coupling_size_MHz": 21.9, "highest_NQR_line_MHz": 11.3}, "Ba2": {"Vzz_1e21_V_per_m2": -3.38, "asymmetry": 0.27, "isotope": "137Ba", "quadrupole_coupling_size_MHz": 19.3, "highest_NQR_line_MHz": 9.77}, "Ag": {"Vzz_1e21_V_per_m2": -0.68, "asymmetry": 0.49}}}, "structure": {"cell": {"a": 9.535, "b": 18.596, "c": 8.136, "beta": 125.73}, "sites": [["Ba", "8f", 0.2429, 0.1879, 0.2465], ["Ba", "8f", 0.2439, 0.0562, 0.7438], ["Ag", "4e", 0, 0.5694, 0.25], ["Au", "4e", 0, 0.0677, 0.25]], "relaxed_in": "r²SCAN+rVV10", "starting_structure": "a calculated one from the Alexandria database"}, "ground_state": {"method": "r²SCAN+rVV10", "program": "dft", "energy_above_hull_meV_per_atom": 57, "magnetic_order": "none"}, "notes_on_the_results": {"notes": ["At Au, a coarser mesh of k-points changes the gradient by 13%.", "By Löwdin's projections, Au's d orbitals hold 9.69 electrons, and dxy + dx²−y² − (dxz + dyz)/2 − dz² is 0.00, with z along the axis of Vzz. These counts move charge from anions to cations, so they compare only between sites with like neighbours, and to about 0.03 electron. A positive imbalance makes Vzz more positive, but uneven p orbitals, which aren't counted, often outweigh it.", "At Ba1, Ba2 and Ag, a coarser mesh of k-points may change the gradient by up to a quarter, or by 0.04 × 10²¹ V/m² where it is small."]}, "run_times": {"this_property": ["r²SCAN+rVV10 single point with electric field gradients, 2 runs (12 atoms, 800 eV cutoff): 48 s (160 k-points) and 3.6 min (352 k-points) on 16 vCPUs.", "r²SCAN+rVV10 single point (12 atoms, 160 k-points): 24 s on 16 vCPUs (AMD EPYC).", "Together these used 76 vCPU-minutes."]}}